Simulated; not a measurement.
{"material": "amorphous Al₂O₃ on InP", "family": "amorphous insulators on silicon, germanium and other cubic channels", "design": {"channel": "InP", "host": "Al", "guest": null, "share": 0.4, "nitrogen": 0}, "what": "one periodic stack of amorphous Al₂O₃ and InP(001), with two interfaces", "formula": "Al68In48O114P40", "method": "A stack is periodic, with two abrupt interfaces on InP(001), and has no native oxide, interlayer, hydrogen or fixed charge. Both of the channel's faces end in In. The insulator has just enough extra anions to take the electrons of the faces' cut bonds. The insulator was melted and quenched between the faces by the learned potential PET-MAD, with every mass set to 25 u, under restraints that keep the channel whole, its back bonds free of anions, the anions apart and the film unpolarised. Then r²SCAN relaxed it for up to about eight steps at one k-point, with the channel's inner planes held, and lined up the two sides by the potentials at their atoms. The insulator's edges are medians over 6 cells of the glass alone, which PET-MAD quenched and r²SCAN relaxed. They are from PBE0 with 1/ε∞ of exact exchange, in one snapshot of PET-MAD's zero-point and 300 K vibrations. The channel's edges are HSE06's at r²SCAN's lattice, with the valence edge raised as spin–orbit coupling raises r²SCAN's. The code is our DFT code, but for the channel's lattice and spin–orbit shift and the glass's ε∞, which are VASP's.", "check_against_measurements": {"summary": "This method failed its check, against internal photoemission from one group on 12 channels and photoemission from seven groups on silicon. Between channels, a change in the insulator's conduction edge over the channel's valence edge was 0.68 eV off (root mean square), where 0.5 was allowed and predicting no change gives 0.70. A change of insulator was 0.69 eV off for electrons, against 0.64, and 0.87 for holes, against 0.92. Without silica, both were about twice as far off as predicting no change. Against internal photoemission, the conduction edges of insulators other than silica lay 0.5 eV too low on silicon, on average, and 0.5 eV too high on germanium. Barriers for holes were 0.7 eV too high on average, and Al₂O₃'s and HfO₂'s on silicon 0.9 to 2.3 eV too high. Nine of the alloy channels weren't compared, SiGe among them. The channel's gap, which the barrier for electrons subtracts, is unchecked, as are the density, the permittivity and the bonds.", "properties": {}}, "caveats": ["The potential feels no long-range field, and it sets where the ions near the interface end up, and so the interface's dipole. Melting eight pairs again in r²SCAN moved their mean barriers by up to 0.7 eV, and the standard errors leave that out.", "A stack has a gap if r²SCAN gives it over 0.3 eV at its one k-point. The others are averaged in, and the mean is unsound if they are the majority.", "By our own rule, a cell is partly crystallised if its cations' strongest Bragg peak is over half a perfect crystal's. Glassy ones have 0.15 to 0.4 of it, and some lie between.", "The hybrid's gaps of these glasses can miss those of real films by about 2 eV either way. Silica's is 9.9 eV against a measured 8.9 (Afanas'ev and Stesmans, 2000)."], "against_photoemission": "In this design's mean, the insulator's conduction edge over the channel's valence edge is 0.21 eV above one group's measured value, and the barrier for holes is 0.99 eV above what follows from that group's gap of the insulator.", "this_stack": {"electron_barrier_ev": 2.882, "hole_barrier_ev": 3.038, "r2scan_gap_at_one_k_point_ev": 1.736}, "mean_of_all_stacks": {"electron_barrier_ev": 2.929, "hole_barrier_ev": 2.992, "percent_with_a_gap": 100.0}, "partly_crystallised": false, "strongest_bragg_peak_of_the_cations": 0.131, "mean_atom_of_the_channel_faces": {"bonds_to_insulator_anions": 2.25, "bonds_to_insulator_cations": 0.562, "bonds_along_the_face": 0.0, "share_with_under_four_bonds": 0.062}, "largest_force_left_ev_angstrom": 0.054, "quench_ps": 13.8, "structure_from_learned_potential": {"lattice_angstrom": [[11.81, 0.0, 0.0], [0.0, 11.81, 0.0], [0.0, 0.0, 31.589]], "sites_fractional": [["In", 0.0501, 0.0035, 0.4807], ["In", 0.2637, 0.2554, 0.4748], ["In", 0.0174, 0.5133, 0.4713], ["In", 0.2533, 0.7414, 0.4503], ["In", 0.5213, 0.045, 0.4639], ["In", 0.7637, 0.2539, 0.4597], ["In", 0.5259, 0.5369, 0.467], ["In", 0.7592, 0.7616, 0.4536], ["P", 0.1305, 0.3739, 0.4268], ["P", 0.3803, 0.1467, 0.4184], ["P", 0.1332, 0.8909, 0.4173], ["P", 0.3915, 0.6242, 0.4125], ["P", 0.6331, 0.3907, 0.4217], ["P", 0.8994, 0.1184, 0.4256], ["P", 0.6261, 0.8968, 0.4183], ["P", 0.8907, 0.6268, 0.4192], ["In", 0.0061, 0.252, 0.3758], ["In", 0.2617, 0.013, 0.3729], ["In", 0.0081, 0.7588, 0.3729], ["In", 0.2495, 0.4964, 0.374], ["In", 0.5098, 0.2636, 0.3732], ["In", 0.7635, 0.0122, 0.3738], ["In", 0.5105, 0.763, 0.3712], ["In", 0.7575, 0.5082, 0.3731], ["P", 0.125, 0.125, 0.3271], ["P", 0.375, 0.375, 0.3271], ["P", 0.125, 0.625, 0.3271], ["P", 0.375, 0.875, 0.3271], ["P", 0.625, 0.125, 0.3271], ["P", 0.875, 0.375, 0.3271], ["P", 0.625, 0.625, 0.3271], ["P", 0.875, 0.875, 0.3271], ["In", 0.0, 0.0, 0.2804], ["In", 0.25, 0.25, 0.2804], ["In", 0.0, 0.5, 0.2804], ["In", 0.25, 0.75, 0.2804], ["In", 0.5, 0.0, 0.2804], ["In", 0.75, 0.25, 0.2804], ["In", 0.5, 0.5, 0.2804], ["In", 0.75, 0.75, 0.2804], ["P", 0.125, 0.375, 0.2337], ["P", 0.375, 0.125, 0.2337], ["P", 0.125, 0.875, 0.2337], ["P", 0.375, 0.625, 0.2337], ["P", 0.625, 0.375, 0.2337], ["P", 0.875, 0.125, 0.2337], ["P", 0.625, 0.875, 0.2337], ["P", 0.875, 0.625, 0.2337], ["In", 0.0, 0.25, 0.1869], ["In", 0.25, 0.0, 0.1869], ["In", 0.0, 0.75, 0.1869], ["In", 0.25, 0.5, 0.1869], ["In", 0.5, 0.25, 0.1869], ["In", 0.75, 0.0, 0.1869], ["In", 0.5, 0.75, 0.1869], ["In", 0.75, 0.5, 0.1869], ["P", 0.125, 0.125, 0.1402], ["P", 0.375, 0.375, 0.1402], ["P", 0.125, 0.625, 0.1402], ["P", 0.375, 0.875, 0.1402], ["P", 0.625, 0.125, 0.1402], ["P", 0.875, 0.375, 0.1402], ["P", 0.625, 0.625, 0.1402], ["P", 0.875, 0.875, 0.1402], ["In", 0.9964, 0.0027, 0.0917], ["In", 0.2489, 0.2523, 0.0921], ["In", 0.0046, 0.494, 0.0909], ["In", 0.2535, 0.7454, 0.0938], ["In", 0.4988, 0.0022, 0.0944], ["In", 0.7539, 0.2504, 0.0905], ["In", 0.498, 0.5009, 0.094], ["In", 0.7556, 0.7475, 0.094], ["P", 0.1322, 0.3748, 0.042], ["P", 0.3739, 0.1218, 0.0445], ["P", 0.1253, 0.8684, 0.0492], ["P", 0.3775, 0.6239, 0.0466], ["P", 0.619, 0.3785, 0.0441], ["P", 0.8711, 0.1216, 0.0421], ["P", 0.6326, 0.8812, 0.0518], ["P", 0.8774, 0.6228, 0.0428], ["In", 0.0207, 0.2255, 0.9987], ["In", 0.2463, 0.9907, 0.0017], ["In", 0.002, 0.7552, 0.9987], ["In", 0.2642, 0.4999, 0.992], ["In", 0.5083, 0.2279, 0.9973], ["In", 0.7405, 0.9837, 0.9939], ["In", 0.5068, 0.7626, 0.0069], ["In", 0.7091, 0.5408, 0.0023], ["O", 0.6297, 0.1663, 0.488], ["O", 0.8165, 0.8069, 0.8918], ["O", 0.7503, 0.4408, 0.8471], ["Al", 0.8272, 0.342, 0.8114], ["O", 0.7115, 0.608, 0.7308], ["O", 0.3305, 0.0935, 0.8314], ["Al", 0.0478, 0.5361, 0.5756], ["O", 0.3585, 0.4001, 0.595], ["Al", 0.3288, 0.9117, 0.6381], ["Al", 0.719, 0.5009, 0.6918], ["Al", 0.2378, 0.4672, 0.7909], ["O", 0.0953, 0.4808, 0.8103], ["Al", 0.9252, 0.3339, 0.9062], ["O", 0.5123, 0.8003, 0.5345], ["O", 0.8253, 0.3711, 0.6016], ["O", 0.6056, 0.0545, 0.557], ["Al", 0.9336, 0.3844, 0.7286], ["O", 0.3141, 0.3424, 0.9546], ["Al", 0.7887, 0.9718, 0.7788], ["O", 0.6098, 0.8845, 0.6014], ["O", 0.4874, 0.216, 0.798], ["Al", 0.6672, 0.1566, 0.6807], ["Al", 0.134, 0.5439, 0.6999], ["O", 0.4113, 0.5802, 0.5144], ["O", 0.0095, 0.241, 0.5373], ["O", 0.0993, 0.6754, 0.5734], ["Al", 0.1259, 0.7354, 0.5258], ["Al", 0.6519, 0.7365, 0.5338], ["O", 0.2136, 0.8417, 0.8057], ["O", 0.6459, 0.4931, 0.641], ["O", 0.1366, 0.6077, 0.9689], ["Al", 0.376, 0.5129, 0.7088], ["Al", 0.6869, 0.0191, 0.6032], ["O", 0.7011, 0.137, 0.893], ["O", 0.0411, 0.394, 0.6019], ["O", 0.4719, 0.0802, 0.9114], ["Al", 0.3354, 0.8603, 0.9274], ["O", 0.925, 0.2528, 0.7566], ["Al", 0.4383, 0.3978, 0.9222], ["O", 0.5594, 0.3221, 0.9425], ["Al", 0.5445, 0.3269, 0.6997], ["O", 0.4698, 0.5841, 0.7463], ["Al", 0.4312, 0.6274, 0.9128], ["O", 0.1755, 0.0663, 0.578], ["Al", 0.6708, 0.1941, 0.5432], ["Al", 0.3419, 0.1838, 0.7866], ["O", 0.8395, 0.4261, 0.6857], ["O", 0.3367, 0.7539, 0.7443], ["Al", 0.4306, 0.2971, 0.5648], ["O", 0.611, 0.0422, 0.6529], ["Al", 0.986, 0.5642, 0.7828], ["O", 0.6439, 0.6563, 0.4851], ["O", 0.0372, 0.7836, 0.933], ["O", 0.9852, 0.849, 0.8362], ["O", 0.4957, 0.5134, 0.8837], ["Al", 0.6509, 0.6372, 0.6255], ["O", 0.161, 0.9018, 0.7164], ["O", 0.7235, 0.8718, 0.6884], ["O", 0.7152, 0.6175, 0.8896], ["O", 0.3002, 0.1114, 0.7436], ["O", 0.3637, 0.1666, 0.5748], ["O", 0.9558, 0.4833, 0.5318], ["Al", 0.1285, 0.0477, 0.9183], ["O", 0.8072, 0.3227, 0.9382], ["Al", 0.6897, 0.7321, 0.7021], ["Al", 0.1888, 0.7774, 0.7511], ["O", 0.1435, 0.9929, 0.8642], ["O", 0.8767, 0.4507, 0.7784], ["O", 0.3727, 0.6331, 0.6742], ["O", 0.2248, 0.8021, 0.6371], ["O", 0.6429, 0.6793, 0.9699], ["Al", 0.2082, 0.045, 0.7114], ["O", 0.7755, 0.6684, 0.6573], ["O", 0.1185, 0.655, 0.8704], ["Al", 0.9015, 0.7108, 0.6304], ["O", 0.4121, 0.53, 0.9535], ["Al", 0.2636, 0.1381, 0.6154], ["Al", 0.3891, 0.7163, 0.5396], ["Al", 0.4497, 0.743, 0.7039], ["O", 0.2152, 0.9356, 0.9393], ["O", 0.3588, 0.8961, 0.8731], ["O", 0.8939, 0.2632, 0.8565], ["O", 0.1438, 0.6923, 0.7017], ["O", 0.6182, 0.2802, 0.6534], ["Al", 0.3704, 0.1536, 0.8833], ["Al", 0.1524, 0.6908, 0.9242], ["Al", 0.6781, 0.756, 0.9197], ["O", 0.2686, 0.0402, 0.6578], ["O", 0.8287, 0.9889, 0.6286], ["O", 0.3439, 0.639, 0.5842], ["Al", 0.102, 0.7577, 0.8291], ["O", 0.1867, 0.4744, 0.5583], ["O", 0.195, 0.4207, 0.8875], ["Al", 0.2996, 0.0455, 0.5425], ["O", 0.5756, 0.7817, 0.7375], ["O", 0.5822, 0.3067, 0.5683], ["Al", 0.9812, 0.1161, 0.749], ["Al", 0.2624, 0.9599, 0.8363], ["O", 0.2423, 0.4966, 0.7347], ["O", 0.6579, 0.0264, 0.7708], ["O", 0.0205, 0.8319, 0.5086], ["O", 0.6315, 0.4217, 0.7269], ["O", 0.763, 0.8266, 0.7957], ["Al", 0.0058, 0.0027, 0.8402], ["O", 0.3141, 0.5776, 0.8136], ["O", 0.6543, 0.1377, 0.9754], ["O", 0.3708, 0.3504, 0.5157], ["Al", 0.8566, 0.9337, 0.6807], ["Al", 0.1104, 0.8145, 0.6745], ["Al", 0.506, 0.9398, 0.5592], ["Al", 0.4914, 0.8435, 0.8603], ["Al", 0.8359, 0.55, 0.8674], ["O", 0.1938, 0.523, 0.6467], ["O", 0.9988, 0.1569, 0.6202], ["Al", 0.6733, 0.3621, 0.6118], ["O", 0.5237, 0.7443, 0.9012], ["O", 0.0465, 0.2944, 0.9356], ["O", 0.7678, 0.8297, 0.5157], ["O", 0.4217, 0.0001, 0.5141], ["Al", 0.6148, 0.1635, 0.7772], ["O", 0.7247, 0.2296, 0.8073], ["O", 0.4799, 0.7733, 0.8125], ["O", 0.3699, 0.944, 0.5862], ["O", 0.9599, 0.5739, 0.6249], ["Al", 0.4502, 0.3458, 0.8241], ["O", 0.8848, 0.9937, 0.7336], ["Al", 0.6868, 0.2399, 0.9358], ["Al", 0.856, 0.1365, 0.6293], ["O", 0.4386, 0.8753, 0.6727], ["O", 0.8993, 0.6374, 0.8277], ["Al", 0.605, 0.017, 0.9037], ["O", 0.8132, 0.1656, 0.6798], ["O", 0.27, 0.786, 0.5164], ["Al", 0.2724, 0.6521, 0.6326], ["O", 0.6015, 0.9346, 0.8571], ["O", 0.5869, 0.199, 0.7243], ["Al", 0.2002, 0.4001, 0.6098], ["Al", 0.0952, 0.5049, 0.8657], ["Al", 0.8535, 0.7799, 0.838], ["O", 0.2032, 0.2607, 0.6356], ["O", 0.8526, 0.0311, 0.8258], ["O", 0.2056, 0.0939, 0.4983], ["O", 0.401, 0.8733, 0.9762], ["O", 0.4162, 0.3001, 0.876], ["Al", 0.587, 0.8905, 0.6576], ["O", 0.024, 0.3519, 0.6811], ["O", 0.8781, 0.8815, 0.9751], ["O", 0.8825, 0.7861, 0.5857], ["Al", 0.9096, 0.3441, 0.5518], ["O", 0.0541, 0.0613, 0.7916], ["O", 0.6392, 0.6295, 0.8081], ["O", 0.0804, 0.1243, 0.7035], ["Al", 0.1956, 0.3057, 0.9216], ["O", 0.4142, 0.381, 0.6937], ["O", 0.5524, 0.4418, 0.809], ["O", 0.0791, 0.6935, 0.7796], ["O", 0.0126, 0.5197, 0.7291], ["O", 0.6574, 0.9082, 0.9389], ["Al", 0.6209, 0.7721, 0.7902], ["O", 0.3028, 0.7133, 0.9176], ["O", 0.5747, 0.7221, 0.663], ["O", 0.9731, 0.0142, 0.902], ["Al", 0.3945, 0.6715, 0.7859], ["Al", 0.9025, 0.8663, 0.5423], ["O", 0.1344, 0.6384, 0.4822], ["O", 0.9632, 0.824, 0.6663], ["Al", 0.0372, 0.1209, 0.566], ["Al", 0.6214, 0.5287, 0.8518], ["O", 0.9557, 0.4768, 0.8876], ["O", 0.785, 0.2931, 0.5229], ["O", 0.7535, 0.159, 0.5907], ["Al", 0.6051, 0.5301, 0.7654], ["O", 0.3129, 0.3357, 0.7971], ["O", 0.9531, 0.0137, 0.5407], ["Al", 0.7921, 0.151, 0.8495], ["Al", 0.0742, 0.2258, 0.6622], ["O", 0.6556, 0.6396, 0.5729], ["Al", 0.9247, 0.8815, 0.9222], ["Al", 0.9313, 0.4281, 0.6402], ["O", 0.1151, 0.0956, 0.9738], ["Al", 0.3313, 0.4956, 0.551], ["O", 0.2302, 0.1667, 0.9048]]}, "structure_after_r2scan": {"lattice_angstrom": [[11.81, 0.0, 0.0], [0.0, 11.81, 0.0], [0.0, 0.0, 31.589]], "sites_fractional": [["In", 0.0398, 0.9886, 0.4828], ["In", 0.2516, 0.2399, 0.476], ["In", 0.0081, 0.5017, 0.4746], ["In", 0.2407, 0.7284, 0.4548], ["In", 0.5112, 0.0323, 0.4662], ["In", 0.7554, 0.2424, 0.4625], ["In", 0.5168, 0.5244, 0.4671], ["In", 0.7502, 0.7513, 0.4543], ["P", 0.1244, 0.367, 0.4281], ["P", 0.3749, 0.1391, 0.4197], ["P", 0.1285, 0.8816, 0.4196], ["P", 0.3835, 0.6201, 0.4145], ["P", 0.6301, 0.3821, 0.4227], ["P", 0.8945, 0.1114, 0.4271], ["P", 0.6213, 0.8903, 0.4193], ["P", 0.8877, 0.6202, 0.4208], ["In", 0.0007, 0.2464, 0.3765], ["In", 0.2559, 0.0062, 0.3739], ["In", 0.0035, 0.7536, 0.3735], ["In", 0.2445, 0.4916, 0.3748], ["In", 0.5049, 0.2572, 0.374], ["In", 0.7589, 0.0078, 0.3747], ["In", 0.5044, 0.7572, 0.3721], ["In", 0.7533, 0.5034, 0.3738], ["P", 0.125, 0.125, 0.3271], ["P", 0.375, 0.375, 0.3271], ["P", 0.125, 0.625, 0.3271], ["P", 0.375, 0.875, 0.3271], ["P", 0.625, 0.125, 0.3271], ["P", 0.875, 0.375, 0.3271], ["P", 0.625, 0.625, 0.3271], ["P", 0.875, 0.875, 0.3271], ["In", 0.0, 0.0, 0.2804], ["In", 0.25, 0.25, 0.2804], ["In", 0.0, 0.5, 0.2804], ["In", 0.25, 0.75, 0.2804], ["In", 0.5, 0.0, 0.2804], ["In", 0.75, 0.25, 0.2804], ["In", 0.5, 0.5, 0.2804], ["In", 0.75, 0.75, 0.2804], ["P", 0.125, 0.375, 0.2337], ["P", 0.375, 0.125, 0.2337], ["P", 0.125, 0.875, 0.2337], ["P", 0.375, 0.625, 0.2337], ["P", 0.625, 0.375, 0.2337], ["P", 0.875, 0.125, 0.2337], ["P", 0.625, 0.875, 0.2337], ["P", 0.875, 0.625, 0.2337], ["In", 0.0, 0.25, 0.1869], ["In", 0.25, 0.0, 0.1869], ["In", 0.0, 0.75, 0.1869], ["In", 0.25, 0.5, 0.1869], ["In", 0.5, 0.25, 0.1869], ["In", 0.75, 0.0, 0.1869], ["In", 0.5, 0.75, 0.1869], ["In", 0.75, 0.5, 0.1869], ["P", 0.125, 0.125, 0.1402], ["P", 0.375, 0.375, 0.1402], ["P", 0.125, 0.625, 0.1402], ["P", 0.375, 0.875, 0.1402], ["P", 0.625, 0.125, 0.1402], ["P", 0.875, 0.375, 0.1402], ["P", 0.625, 0.625, 0.1402], ["P", 0.875, 0.875, 0.1402], ["In", 0.9956, 0.0028, 0.0918], ["In", 0.2472, 0.2525, 0.0923], ["In", 0.0033, 0.4937, 0.0911], ["In", 0.254, 0.7447, 0.0937], ["In", 0.4968, 0.0024, 0.0946], ["In", 0.7533, 0.2499, 0.091], ["In", 0.4958, 0.5029, 0.0939], ["In", 0.755, 0.746, 0.0939], ["P", 0.1246, 0.3691, 0.0423], ["P", 0.3659, 0.1167, 0.0454], ["P", 0.1206, 0.8648, 0.0501], ["P", 0.3723, 0.6201, 0.0457], ["P", 0.6161, 0.3753, 0.0455], ["P", 0.8636, 0.1156, 0.0429], ["P", 0.6261, 0.8758, 0.0529], ["P", 0.8719, 0.6175, 0.0433], ["In", 0.0122, 0.217, 0.9995], ["In", 0.2402, 0.9841, 0.0013], ["In", 0.9964, 0.7507, 0.0002], ["In", 0.2527, 0.4928, 0.9928], ["In", 0.5032, 0.2249, 0.0018], ["In", 0.7309, 0.9762, 0.9948], ["In", 0.5027, 0.7588, 0.0061], ["In", 0.706, 0.5317, 0.0019], ["O", 0.6213, 0.1528, 0.4897], ["O", 0.8, 0.7935, 0.8941], ["O", 0.7302, 0.4209, 0.8478], ["Al", 0.8088, 0.3205, 0.8109], ["O", 0.6874, 0.585, 0.73], ["O", 0.3102, 0.0781, 0.834], ["Al", 0.0373, 0.5163, 0.5795], ["O", 0.3454, 0.3791, 0.5975], ["Al", 0.3104, 0.8931, 0.6392], ["Al", 0.6954, 0.4751, 0.6926], ["Al", 0.2184, 0.4503, 0.7913], ["O", 0.0765, 0.4649, 0.8113], ["Al", 0.9075, 0.3186, 0.9064], ["O", 0.5024, 0.7807, 0.5354], ["O", 0.8098, 0.3515, 0.6042], ["O", 0.5954, 0.0322, 0.5569], ["Al", 0.9136, 0.3675, 0.7304], ["O", 0.2965, 0.3324, 0.9555], ["Al", 0.7665, 0.9527, 0.7813], ["O", 0.5937, 0.8647, 0.6031], ["O", 0.4657, 0.1975, 0.7993], ["Al", 0.647, 0.1366, 0.6821], ["Al", 0.1138, 0.5268, 0.7005], ["O", 0.4019, 0.5582, 0.5158], ["O", 0.9996, 0.2234, 0.5399], ["O", 0.1061, 0.6522, 0.5816], ["Al", 0.1215, 0.7177, 0.5326], ["Al", 0.6428, 0.7179, 0.5341], ["O", 0.1937, 0.8262, 0.8067], ["O", 0.6274, 0.4722, 0.6413], ["O", 0.1235, 0.6024, 0.9717], ["Al", 0.352, 0.4949, 0.7072], ["Al", 0.671, 0.9984, 0.6046], ["O", 0.6817, 0.1225, 0.8957], ["O", 0.024, 0.3734, 0.604], ["O", 0.4517, 0.0655, 0.9142], ["Al", 0.3216, 0.8473, 0.9279], ["O", 0.9012, 0.2366, 0.7596], ["Al", 0.422, 0.3843, 0.9234], ["O", 0.5436, 0.3105, 0.9444], ["Al", 0.5199, 0.3044, 0.7003], ["O", 0.4465, 0.5632, 0.7456], ["Al", 0.4154, 0.6138, 0.9132], ["O", 0.1601, 0.0463, 0.5796], ["Al", 0.6601, 0.1746, 0.5448], ["Al", 0.3198, 0.1657, 0.7885], ["O", 0.82, 0.4076, 0.6875], ["O", 0.3168, 0.736, 0.7452], ["Al", 0.4169, 0.2763, 0.567], ["O", 0.5921, 0.0227, 0.6539], ["Al", 0.9669, 0.548, 0.7836], ["O", 0.6359, 0.6434, 0.4847], ["O", 0.0236, 0.7741, 0.9338], ["O", 0.9655, 0.8335, 0.8381], ["O", 0.4783, 0.499, 0.8844], ["Al", 0.6321, 0.6163, 0.6252], ["O", 0.1391, 0.8839, 0.7181], ["O", 0.7014, 0.8508, 0.6904], ["O", 0.6973, 0.6043, 0.8883], ["O", 0.2773, 0.09, 0.7465], ["O", 0.3488, 0.1468, 0.5774], ["O", 0.9451, 0.469, 0.5352], ["Al", 0.1123, 0.0348, 0.9194], ["O", 0.7911, 0.3121, 0.9395], ["Al", 0.6671, 0.7092, 0.7014], ["Al", 0.1689, 0.7593, 0.752], ["O", 0.1248, 0.9763, 0.8657], ["O", 0.8576, 0.4344, 0.78], ["O", 0.3447, 0.6164, 0.6735], ["O", 0.2042, 0.7872, 0.6386], ["O", 0.6383, 0.6711, 0.9708], ["Al", 0.1872, 0.026, 0.713], ["O", 0.7551, 0.6517, 0.6567], ["O", 0.1003, 0.6415, 0.8717], ["Al", 0.8839, 0.6908, 0.6326], ["O", 0.3999, 0.518, 0.9548], ["Al", 0.2471, 0.118, 0.6171], ["Al", 0.3822, 0.6934, 0.5413], ["Al", 0.4265, 0.7215, 0.7032], ["O", 0.2026, 0.9247, 0.9402], ["O", 0.342, 0.8792, 0.8732], ["O", 0.8735, 0.2446, 0.8576], ["O", 0.1219, 0.6747, 0.703], ["O", 0.5991, 0.2605, 0.6549], ["Al", 0.3521, 0.139, 0.8851], ["Al", 0.1368, 0.679, 0.925], ["Al", 0.6632, 0.744, 0.9198], ["O", 0.2499, 0.021, 0.6598], ["O", 0.8108, 0.968, 0.6314], ["O", 0.3348, 0.6166, 0.5854], ["Al", 0.0823, 0.7429, 0.83], ["O", 0.1739, 0.4518, 0.5607], ["O", 0.1778, 0.4125, 0.8895], ["Al", 0.2867, 0.027, 0.544], ["O", 0.5534, 0.7584, 0.7373], ["O", 0.5684, 0.285, 0.57], ["Al", 0.9581, 0.0991, 0.7507], ["Al", 0.2434, 0.9435, 0.8375], ["O", 0.2215, 0.4777, 0.7353], ["O", 0.6359, 0.0069, 0.7729], ["O", 0.0189, 0.8147, 0.5142], ["O", 0.608, 0.3974, 0.7278], ["O", 0.7413, 0.8074, 0.7981], ["Al", 0.986, 0.9875, 0.842], ["O", 0.295, 0.5605, 0.814], ["O", 0.6445, 0.1314, 0.9791], ["O", 0.3566, 0.3313, 0.5187], ["Al", 0.8352, 0.9114, 0.6835], ["Al", 0.09, 0.7969, 0.6759], ["Al", 0.4921, 0.9197, 0.5601], ["Al", 0.4751, 0.8281, 0.8603], ["Al", 0.8157, 0.5312, 0.8667], ["O", 0.1742, 0.5009, 0.6479], ["O", 0.9812, 0.1361, 0.6224], ["Al", 0.6578, 0.3403, 0.6131], ["O", 0.5075, 0.7318, 0.9028], ["O", 0.0301, 0.2828, 0.9363], ["O", 0.7603, 0.8112, 0.518], ["O", 0.4094, 0.983, 0.5155], ["Al", 0.5924, 0.144, 0.7783], ["O", 0.7025, 0.2099, 0.8088], ["O", 0.4638, 0.7539, 0.8133], ["O", 0.3563, 0.9259, 0.5879], ["O", 0.9454, 0.5549, 0.6277], ["Al", 0.4287, 0.3277, 0.8251], ["O", 0.8631, 0.974, 0.7362], ["Al", 0.6711, 0.2287, 0.9371], ["Al", 0.8388, 0.1154, 0.6322], ["O", 0.4195, 0.8562, 0.6738], ["O", 0.8811, 0.6213, 0.8285], ["Al", 0.5849, 0.0031, 0.9061], ["O", 0.7932, 0.1456, 0.6823], ["O", 0.263, 0.7687, 0.521], ["Al", 0.2424, 0.6346, 0.6289], ["O", 0.5836, 0.9212, 0.8598], ["O", 0.5627, 0.1767, 0.7251], ["Al", 0.1877, 0.378, 0.6117], ["Al", 0.0765, 0.492, 0.8663], ["Al", 0.8343, 0.7627, 0.84], ["O", 0.1856, 0.24, 0.6377], ["O", 0.8301, 0.012, 0.8284], ["O", 0.1957, 0.0783, 0.5002], ["O", 0.3886, 0.8633, 0.9767], ["O", 0.3991, 0.2847, 0.8777], ["Al", 0.5668, 0.8714, 0.6589], ["O", 0.0038, 0.3309, 0.6834], ["O", 0.8682, 0.8742, 0.9771], ["O", 0.882, 0.7636, 0.5869], ["Al", 0.9008, 0.3275, 0.5552], ["O", 0.0306, 0.0482, 0.7939], ["O", 0.619, 0.6073, 0.807], ["O", 0.0595, 0.1065, 0.7058], ["Al", 0.1794, 0.2954, 0.9222], ["O", 0.3911, 0.3615, 0.6938], ["O", 0.5308, 0.4223, 0.8095], ["O", 0.0593, 0.6772, 0.7809], ["O", 0.9933, 0.5019, 0.7302], ["O", 0.6411, 0.8968, 0.9415], ["Al", 0.6022, 0.7486, 0.7893], ["O", 0.2876, 0.6997, 0.9191], ["O", 0.5527, 0.6993, 0.6626], ["O", 0.9554, 0.0032, 0.9036], ["Al", 0.3761, 0.6533, 0.786], ["Al", 0.8942, 0.8475, 0.5442], ["O", 0.128, 0.6213, 0.4888], ["O", 0.9416, 0.803, 0.6695], ["Al", 0.022, 0.102, 0.5681], ["Al", 0.6021, 0.5096, 0.8513], ["O", 0.937, 0.4612, 0.8877], ["O", 0.776, 0.2745, 0.5262], ["O", 0.737, 0.1394, 0.5936], ["Al", 0.5811, 0.5081, 0.7652], ["O", 0.2906, 0.3175, 0.799], ["O", 0.9384, 0.9964, 0.5421], ["Al", 0.7703, 0.1333, 0.8512], ["Al", 0.0561, 0.2066, 0.664], ["O", 0.6428, 0.619, 0.5727], ["Al", 0.909, 0.8696, 0.9236], ["Al", 0.9139, 0.4086, 0.6425], ["O", 0.1019, 0.0832, 0.9753], ["Al", 0.3196, 0.4732, 0.5521], ["O", 0.2121, 0.1551, 0.9062]]}, "definitions": "The barrier for holes is the channel's valence edge less the insulator's, and that for electrons is the insulator's conduction edge less the channel's. By our own rule, the glass's valence edge passes over one filled level for every 20 anions, which in oxides usually puts it 0.2 to 0.7 eV under the highest, and with nitrogen can put it further. Its conduction edge passes over up to as many empty levels that are spread over fewer than ten atoms.", "run_times": ["r²SCAN and HSE06 on the channel's crystal in our DFT code (8 atoms): 28 s on 16 vCPUs (AMD EPYC).", "melt, quench and vibrations of the glass with PET-MAD, 6 runs (125 atoms): 1,840 to 2,189 s each on 4 vCPUs (Intel Xeon).", "r²SCAN relaxation of the glass in our DFT code, 6 runs (125 atoms): 111 to 282 s each on 16 vCPUs (AMD EPYC, Intel Xeon).", "levels of the glass in our DFT code, once with HSE06 and twice with dielectric-dependent PBE0, 6 runs (125 atoms): 141 to 354 s each on 16 vCPUs (AMD EPYC, Intel Xeon).", "melt and quench of the insulator on the channel with PET-MAD, 10 runs (270 atoms): 1,100 to 2,019 s each on 16 vCPUs (AMD EPYC, Intel Xeon).", "r²SCAN relaxation of the stack in our DFT code, 10 runs (270 atoms): 130 to 333 s each on 16 vCPUs (AMD EPYC, Intel Xeon)."]}